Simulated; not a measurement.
{"formula": "Ag5AuF4", "space_group": "Cm", "property": "second-order optical susceptibility", "method": {"name": "r²SCAN perturbation theory to third order, for the electrons at low frequency with the ions held", "program": "The DFT code, with our own scripts for the figures over directions", "known_error": "In our tests on CdTe, ZnGeP₂, GaAs and ZnO, whose gaps in r²SCAN are under 1.5 eV, the largest entries were 1.2, 1.2, 1.35 and 3.2 times those measured with infrared light (ZnO's by Zu et al., arXiv:2304.14532), and a smaller entry was far rougher."}, "notes": ["The response has local fields but no excitons, and keeps r²SCAN's own gap, which is about 1.2 eV on its k-mesh, though a mesh can miss the band edges.", "d is half of χ⁽²⁾, in Voigt's notation with x along a, y along b and z normal to both. Symmetry, and Kleinman's at low frequency, gives the entries that aren't listed, and all change sign in the inverted crystal.", "A powder's d is Kurtz and Perry's root mean square over orientations, which ignores phase matching. The largest d is a size, without its sign.", "Miller's ratio is the powder's d over the cube of the mean linear susceptibility.", "The values leave out spin–orbit coupling.", "The remaining notes are on the crystal's structure and ground state.", "r²SCAN puts Cu's and Ag's filled d levels too high, so such a compound's gap is typically 1 to 2 eV too narrow, and can close."], "structure": {"cell": {"a": 6.188, "b": 10.458, "c": 5.45, "beta": 113.61}, "sites": [["Ag", "2a", 0, 0, 0], ["Ag", "4b", 0.0274, 0.1349, 0.4536], ["Ag", "4b", 0.1131, 0.3658, 0.9967], ["Au", "2a", 0.6495, 0, 0.4417], ["F", "4b", 0.2151, 0.1606, 0.9241], ["F", "4b", 0.4183, 0.1554, 0.5295]], "relaxed_in": "r²SCAN", "starting_structure": "a calculated one from the Alexandria database"}, "values": {"powder_d_pm_per_V": 7.1, "largest_d_with_pump_and_harmonic_polarised_alike_pm_per_V": 12.9, "light_polarised_for_that_d": "at θ = 52° from z and φ = 180° from x", "d_pm_per_V": {"d13": 8.16, "d11": 7.48, "d33": 4.21, "d12": -2.64, "d31": -2.51, "d32": 2.17}, "refractive_indices_for_light_polarised": {"along b": 2.303, "at θ = 58° from z and φ = 0° from x": 2.348, "at θ = 32° from z and φ = 180° from x": 2.646}, "miller_ratio_pm_per_V": 0.059}, "ground_state": {"method": "r²SCAN", "program": "dft", "energy_above_hull_meV_per_atom": 36, "magnetic_order": "none"}, "run_times": {"this_property": ["r²SCAN DFPT Raman tensors and χ⁽²⁾ with their ground state (10 atoms, 80 k-points, 392-point k-mesh for the density and further k-points of its own for the field's response): 13 min on 16 vCPUs (Intel Xeon)."]}}